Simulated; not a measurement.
{"formula": "Ba3LaRhO6", "space_group": "R-3c", "property": "electronic permittivity and Born charges", "method": {"name": "HSE06 perturbation theory, with the ions held, on the structure from r²SCAN", "program": "dft", "known_error": "In our tests of HSE06 on 19 crystals without moments, the electronic permittivity was typically 2% from the measured one, and at worst 35% too low."}, "notes": ["The indices and the reflectance, at normal incidence, hold well below the gap and above the vibrations, and the polarisability is by Clausius and Mossotti's relation. A single permittivity is a mean over directions, and the single index and the reflectance follow from the mean electronic permittivity. The principal indices are listed lowest first, and the birefringence is their spread.", "Tensors have x along a and y in the plane of a and b, and a Born tensor is that of the atom at its site's listed position, with a row for each direction of the field.", "The structure's stability wasn't tested in HSE06.", "The remaining notes are on the crystal's structure and ground state.", "In our tests on compounds of Rh, Ir, Pd, Pt or Au with oxygen or a halogen, the gap in r²SCAN was typically 30 to 50% narrower than HSE06's, which may itself be too wide."], "values": {"electronic_permittivity": 4.41, "refractive_index": 2.1, "principal_refractive_indices": [2.056, 2.056, 2.182], "birefringence": 0.126, "reflectance_below_the_gap": 0.126, "electronic_polarisability_Å3_per_formula_unit": 23.4, "electronic_permittivity_tensor": [[4.23, 0, 0], [0, 4.23, 0], [0, 0, 4.76]], "born_charges_e": [{"site": "Ba", "mean": 2.83, "tensor": [[2.8, 0, 0], [0, 3.18, 0.54], [0, 0.42, 2.49]]}, {"site": "La", "mean": 3.96, "tensor": [[2.64, 0, 0], [0, 2.64, 0], [0, 0, 6.59]]}, {"site": "Rh", "mean": 1.69, "tensor": [[1.59, 0.02, 0], [-0.02, 1.59, 0], [0, 0, 1.89]]}, {"site": "O", "mean": -2.35, "tensor": [[-1.9, 0.44, -0.15], [0.36, -2.51, 0.27], [-0.16, 0.29, -2.66]]}]}, "structure": {"cell": {"a": 10.356, "c": 11.926}, "sites": [["Ba", "18e", 0.3692, 0, 0.25], ["La", "6a", 0, 0, 0.25], ["Rh", "6b", 0, 0, 0], ["O", "36f", 0.0203, 0.1736, 0.3934]], "relaxed_in": "r²SCAN", "starting_structure": "a guess, made by putting other elements into another crystal's structure, and relaxing or resizing it with learned potentials"}, "ground_state": {"method": "r²SCAN", "program": "dft", "energy_above_hull_meV_per_atom": 0, "magnetic_order": "none"}, "run_times": {"this_property": ["HSE06 single point (22 atoms, 3×3×3 k-mesh): 21 s on 16 vCPUs (AMD EPYC).", "HSE06 DFPT permittivity and Born charges with their ground state (22 atoms, 3×3×3 k-mesh, further k-points of its own for the field's response): 67 s on 32 vCPUs (AMD EPYC).", "Together these used 41 vCPU-minutes."]}}